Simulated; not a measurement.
{"formula": "Mg2Cr3O8", "space_group": "P-1", "property": "relaxed structure and formation energy", "method": {"name": "r²SCAN+U (U = 1 eV on Cr)", "program": "dft", "known_error": "On oxides and halides with a U in our tests, it missed measured formation enthalpies by 0.03 eV per atom and volumes by 1% on average. Its competing phases and elements may have used any of our builds. Put on one zero, their energies agreed within 0.13 meV per atom in nine of ten, but about one magnetic run in fifty ended in another state."}, "notes": ["A learned potential took the relaxation's first steps, and DFT finished it. No distortion of lower symmetry was looked for, except any that an order of spins or orbitals brings, so the crystal may be unstable against one.", "The hull is built from a list of measured and predicted phases of these elements, in the same method. Most of those were relaxed by a learned potential and then loosely by DFT, which in a few left the potential's cell as it was.", "The energies of the metals with a U, and of O₂, F₂ and Cl₂, each have a shift that is fitted to measured formation enthalpies.", "A label such as Cr1 counts that element's sites, in the structure's order.", "The formation energy is relative to hcp Mg, Cr's fitted energy and O₂'s fitted energy.", "r²SCAN+U can choose the wrong magnetic order, or give one to a crystal that really has none.", "With a U, an order of the d orbitals can distort a crystal far more than it really does."], "caution": "Some of these results are doubtful; see the notes after them.", "structure": {"cell": {"a": 4.902, "b": 5.647, "c": 5.796, "alpha": 111.83, "beta": 91.23, "gamma": 113.61}, "sites": [["Mg", "2i", 0.1871, 0.4284, 0.6692], ["Cr", "1a", 0, 0, 0], ["Cr", "2i", 0.4986, 0.978, 0.2538], ["O", "2i", 0.076, 0.7985, 0.1584], ["O", "2i", 0.0869, 0.7681, 0.6884], ["O", "2i", 0.4409, 0.2204, 0.0841], ["O", "2i", 0.4586, 0.2205, 0.5828]], "relaxed_in": "r²SCAN+U (U = 1 eV on Cr)", "before_relaxation": {"source": "a calculated one from the Alexandria database", "space_group": "C2/m", "cell": {"a": 10.271, "b": 5.873, "c": 4.94, "beta": 110.52}, "sites": [["Mg", "4i", 0.2747, 0, 0.8449], ["Cr", "2a", 0, 0, 0], ["Cr", "4h", 0, 0.2609, 0.5], ["O", "4i", 0.1097, 0, 0.4225], ["O", "4i", 0.3975, 0, 0.5832], ["O", "8j", 0.1136, 0.2251, 0.9079]]}}, "values": {"formation_energy_eV_per_atom": -2.341, "energy_above_hull_meV_per_atom": 88, "band_gap_eV": 0.5, "gap_is_direct": false, "least_direct_gap_eV": 0.62, "density_g_per_cm3": 4.13, "volume_Å3_per_atom": 10.29, "magnetic_order": "ferromagnetic", "kind_of_order_is_decided_in_this_method": false, "net_moment_μB_per_formula_unit": 6.0, "dimensions_of_bonding": 3, "is_polar": false, "nearest_neighbours_Å": {"Cr–O": 1.78, "Mg–O": 2.0}, "neighbours": {"Mg": "5 O at 2.00 to 2.13 Å [MgO₅ square pyramid]", "Cr1 and Cr2": "6 O at 1.78 to 2.05 Å [CrO₆ octahedron, uneven bonds, angles 81 to 102°]", "O1 and O4": "2 Cr at 1.78 to 1.96 Å and 1 Mg at 2.00 to 2.06 Å", "O2": "2 Cr at 1.89 and 1.97 Å and 2 Mg at 2.08 and 2.13 Å", "O3": "3 Cr (1 at 1.95, 1 at 1.96 and 1 at 2.05 Å) and 1 Mg at 2.05 Å"}, "shortest_distances_of_other_pairs_Å": {"Cr–Cr": 2.77, "Mg–Cr": 2.92, "Mg–Mg": 3.17}, "lowest_mixture_of_other_formulas": [{"formula": "MgCr2O4", "space_group": "Fd-3m", "share_of_atoms": 0.538, "formation_energy_eV_per_atom": -2.621, "structure_is_from": "the Materials Project"}, {"formula": "MgCrO4", "space_group": "Cmcm", "share_of_atoms": 0.462, "formation_energy_eV_per_atom": -2.205, "structure_is_from": "the Materials Project"}], "energy_above_that_mixture_meV_per_atom": 88}, "notes_on_the_results": {"notes": ["The crystal's relaxation began in space group C2/m with 13 atoms in the primitive cell, and didn't keep that symmetry.", "Through its 5 O, Mg shares edges with 1 Mg and 1 Cr, and corners with 9 Cr. Through its 6 O, Cr1 shares edges with 4 Cr, and corners with 8 Mg. Through its 6 O, Cr2 shares edges with 1 Mg and 4 Cr, and corners with 5 Mg.", "Another structure of this formula, one from the Materials Project in space group P6_3mc, lies 16 meV per atom below the crystal. That structure has a formation energy of −2.357 eV per atom and 10.4 Å³ per atom, and is listed with 26 atoms in its primitive cell. On its own mesh of k-points, that structure's gap is 0.6 eV in r²SCAN+U (a full calculation may find another magnetic order, and a gap that differs by about 1 eV).", "The magnetic order is undecided, since the lowest states are too close to rank with confidence.", "The gap depends on the order: in r²SCAN+U and on the same k-points, another state, with opposed spins and no net moment, has a gap that is 0.19 eV wider.", "Occupations of the d shells' natural orbitals, out of 1 for each spin, with U = 1 eV on Cr: Cr1, majority 0.98, 0.97, 0.48, 0.42, 0.35 and minority 0.32, 0.30, 0.17, 0.13, 0.11; Cr2, majority 0.98, 0.94, 0.44, 0.41, 0.36 and minority 0.33, 0.31, 0.20, 0.14, 0.13.", "The electrons with a U may settle in several states, and this is the lowest that a search found in this cell. The orbitals with a U have less symmetry than the starting structure, and the atoms were free to follow.", "The band gap is indirect, from the zone-boundary point k = (0, 0.5, −0.5) to Γ. Both edges of the gap belong to the majority spin. The least direct gap within one spin lies at the zone-boundary point k = (0.5, 0, 0). Here k is in the reciprocal axes of the conventional cell.", "In our tests on oxides of tetravalent or pentavalent Cr, so narrow a gap in r²SCAN with a U was typically a quarter of HSE06's. So it may be several times too narrow, though the only one that we could set against measurement was too wide."]}, "run_times": {"relaxation_and_ground_state": ["The learned potential PET-OMat, first guess at the structure, which DFT may not use (13 atoms): 9 s on 4 vCPUs (Intel Xeon).", "r²SCAN+U single point, 11 runs (13 atoms): from 11 s (150 k-points, light settings) to 24 s (72 k-points, spin-polarised) on 4 vCPUs, summing to 3.1 min.", "r²SCAN+U single point, 42 runs (spin-polarised): from 9 s (13 atoms, 150 k-points, light settings) to 42 s (26 atoms, 192 k-points) on 16 vCPUs, summing to 11 min.", "r²SCAN+U search for the lowest filling of the orbitals, 4 runs (spin-polarised, light settings): from 11 s (13 atoms, 3×3×3 k-mesh) to 1.8 min (13 atoms, 24 k-points) on 4 vCPUs, summing to 3.9 min.", "r²SCAN+U relaxation, 8 runs (spin-polarised): from 15 s (13 atoms, 150 k-points, 2 steps) to 58 s (13 atoms, 135 k-points, 13 steps) on 16 vCPUs (AMD EPYC), summing to 4.5 min.", "r²SCAN+U single point with band energies, 3 runs (13 atoms, 336 k-points, spin-polarised): from 17 s (bands at 15 k-points) to 33 s (bands at 505 k-points) on 16 vCPUs (AMD EPYC), summing to 72 s.", "Together these used 5.0 vCPU-hours."]}}